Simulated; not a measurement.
{"formula": "La2WO6", "space_group": "P2_12_12_1", "property": "electric field gradients and quadrupole couplings", "method": {"name": "r²SCAN", "program": "dft", "known_error": "In our tests on 74 crystals, 83 quadrupole couplings of various elements lay typically 10% from the measured ones, and within 25% four times in five, though small ones can be far off."}, "notes": ["The gradients are for atoms at rest. Vzz is the tensor's principal value of largest size. A coupling is the size of eQVzz/h, for the isotope's tabulated quadrupole moment Q (Stone, IAEA, INDC(NDS)-0833, 2021). A site's number counts its element's sites in the structure's order.", "Spin–orbit coupling is left out, which can move the gradients at and beside W. In our tests it moved some heavy elements' by next to nothing, and Bi's in Bi₂Se₃ by over half.", "We haven't compared a gradient at W1 and W2 with measurement, so the known error doesn't cover it.", "The remaining notes are on the crystal's structure and ground state.", "In a wide-gap oxide of Ti, V, Nb, Ta, Mo or W, the gap in r²SCAN is typically 0 to 15% below the measured edge of absorption, by our tests."], "caution": "Some of these results are doubtful; see the notes after them.", "structure": {"cell": {"a": 7.517, "b": 10.39, "c": 12.809}, "sites": [["La", "4a", 0.02, 0.2229, 0.4131], ["La", "4a", 0.0676, 0.0844, 0.9154], ["La", "4a", 0.2367, 0.0476, 0.1739], ["La", "4a", 0.2387, 0.5544, 0.3657], ["W", "4a", 0.0353, 0.3778, 0.1308], ["W", "4a", 0.051, 0.7287, 0.819], ["O", "4a", 0.0011, 0.2928, 0.8162], ["O", "4a", 0.0227, 0.5576, 0.7701], ["O", "4a", 0.0256, 0.2033, 0.081], ["O", "4a", 0.0286, 0.9433, 0.0704], ["O", "4a", 0.0496, 0.5451, 0.2069], ["O", "4a", 0.0986, 0.9474, 0.4814], ["O", "4a", 0.1514, 0.2485, 0.6107], ["O", "4a", 0.1746, 0.6571, 0.9351], ["O", "4a", 0.1747, 0.3042, 0.2485], ["O", "4a", 0.1768, 0.8821, 0.8505], ["O", "4a", 0.1788, 0.8518, 0.2943], ["O", "4a", 0.2509, 0.5897, 0.5556]], "relaxed_in": "r²SCAN", "starting_structure": "a calculated one from the Materials Project"}, "values": {"sites": {"La1": {"Vzz_1e21_V_per_m2": 17.9, "asymmetry": 0.58, "Vzz_axis": "at 67° to its shortest bond (to O)", "isotope": "139La", "quadrupole_coupling_size_MHz": 88.9, "highest_NQR_line_MHz": 18.4}, "La2": {"Vzz_1e21_V_per_m2": 17.6, "asymmetry": 0.75, "Vzz_axis": "at 62° to its shortest bond (to O)", "isotope": "139La", "quadrupole_coupling_size_MHz": 87.5, "highest_NQR_line_MHz": 17.6}, "La3": {"Vzz_1e21_V_per_m2": -22.5, "asymmetry": 0.26, "Vzz_axis": "at 13° to its shortest bond (to O)", "isotope": "139La", "quadrupole_coupling_size_MHz": 112, "highest_NQR_line_MHz": 23.9}, "La4": {"Vzz_1e21_V_per_m2": -12.8, "asymmetry": 0.52, "Vzz_axis": "at 34° to its shortest bond (to O)", "isotope": "139La", "quadrupole_coupling_size_MHz": 64.0, "highest_NQR_line_MHz": 13.3}, "W1": {"Vzz_1e21_V_per_m2": -20.5, "asymmetry": 0.61}, "W2": {"Vzz_1e21_V_per_m2": 28.8, "asymmetry": 0.3}, "O1": {"Vzz_1e21_V_per_m2": -2.35, "asymmetry": 0.58, "isotope": "17O", "quadrupole_coupling_size_MHz": 1.46, "highest_NQR_line_MHz": 0.413}, "O2": {"Vzz_1e21_V_per_m2": 2.15, "asymmetry": 0.88, "isotope": "17O", "quadrupole_coupling_size_MHz": 1.33, "highest_NQR_line_MHz": 0.359}, "O3": {"Vzz_1e21_V_per_m2": 1.66, "asymmetry": 0.26, "isotope": "17O", "quadrupole_coupling_size_MHz": 1.03, "highest_NQR_line_MHz": 0.304}, "O4": {"Vzz_1e21_V_per_m2": 1.16, "asymmetry": 0.92, "isotope": "17O", "quadrupole_coupling_size_MHz": 0.715, "highest_NQR_line_MHz": 0.192}, "O5": {"Vzz_1e21_V_per_m2": 2.26, "asymmetry": 0.39, "isotope": "17O", "quadrupole_coupling_size_MHz": 1.4, "highest_NQR_line_MHz": 0.409}, "O6": {"Vzz_1e21_V_per_m2": -1.83, "asymmetry": 0.97, "isotope": "17O", "quadrupole_coupling_size_MHz": 1.13, "highest_NQR_line_MHz": 0.3}, "O7": {"Vzz_1e21_V_per_m2": -1.31, "asymmetry": 0.6, "isotope": "17O", "quadrupole_coupling_size_MHz": 0.811, "highest_NQR_line_MHz": 0.229}, "O8": {"Vzz_1e21_V_per_m2": 2.0, "asymmetry": 0.56, "isotope": "17O", "quadrupole_coupling_size_MHz": 1.24, "highest_NQR_line_MHz": 0.351}, "O9": {"Vzz_1e21_V_per_m2": 3.27, "asymmetry": 0.24, "isotope": "17O", "quadrupole_coupling_size_MHz": 2.02, "highest_NQR_line_MHz": 0.6}, "O10": {"Vzz_1e21_V_per_m2": 2.47, "asymmetry": 0.12, "isotope": "17O", "quadrupole_coupling_size_MHz": 1.53, "highest_NQR_line_MHz": 0.458}, "O11": {"Vzz_1e21_V_per_m2": -2.12, "asymmetry": 0.25, "isotope": "17O", "quadrupole_coupling_size_MHz": 1.31, "highest_NQR_line_MHz": 0.388}, "O12": {"Vzz_1e21_V_per_m2": 0.99, "asymmetry": 0.98, "isotope": "17O", "quadrupole_coupling_size_MHz": 0.612, "highest_NQR_line_MHz": 0.162}}}, "ground_state": {"method": "r²SCAN", "program": "dft", "energy_above_hull_meV_per_atom": 7, "magnetic_order": "none"}, "notes_on_the_results": {"notes": ["Where the asymmetry is near 1, Vzz's sign and axis say little.", "The remaining notes are on the crystal's structure and ground state.", "The crystal lies 7 meV per atom above another structure of this formula, one from the Materials Project in space group P2_12_12_1 too but with its atoms arranged differently."]}, "run_times": {"this_property": ["r²SCAN single point with electric field gradients (72 atoms, 54 k-points): 79 s on 16 vCPUs (AMD EPYC)."]}}